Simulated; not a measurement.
{"formula": "PrNi4Cd", "space_group": "F-43m", "property": "surface energy and work function", "of": {"face": "(1 0 0)", "termination": "half a plane of Pr, with 2 Ni at 0.87 Å beneath it as cut"}, "method": {"name": "r²SCAN on a slab", "program": "our DFT code", "known_error": "In our r²SCAN tests on four faces of Fe and Ni, work functions were 0.25 to 1.0 eV too low, and Fe's mean surface energy matched measurement; other magnets' are untested."}, "notes": ["The slab was started in the crystal's magnetic order, and no other was tried at the face.", "The surface stress is rough: in our test on one face of a metal, it went from 0.8 to 1.9 N/m with the mesh and the thickness.", "The cut leaves half of one plane on each side, and a face that ends in a whole plane can have very different values.", "The cut breaks 23.9 Pr–Ni (2.94 Å), 15.9 Ni–Cd (2.94 Å), 15.9 Ni–Ni (2.47 Å) and 8.0 Pr–Cd (3.07 Å) bonds per nm², for the two new faces together.", "The slab is bare and stoichiometric. A learned potential (PET-OMat) chose its cut and starting positions, from which r²SCAN relaxed it. A reconstruction may have been missed, and no other thickness was tried.", "The remaining notes are on the crystal's structure and ground state.", "Pr is calculated as trivalent, with its 4f electrons held in the core, so their moment and levels are left out. Its PAW file is pslibrary's, regenerated with an added f projector that was set by agreement with VASP."], "caution": "The crystal's structure or ground state is in some doubt; see the notes after the results.", "values": {"surface_energy_J_per_m2": 1.6, "work_function_eV": 2.91, "tensile_surface_stress_averaged_over_directions_N_per_m": 2.5, "outer_atoms_move_out_from_slab_middle_A": {"Pr": -0.13}}, "structure": {"cell": {"a": 7.092}, "sites": [["Pr", "4a", 0, 0, 0], ["Ni", "16e", 0.6232, 0.6232, 0.6232], ["Cd", "4c", 0.25, 0.25, 0.25]], "relaxed_in": "r²SCAN", "starting_structure": "a calculated one from the Materials Project", "slab": {"atoms": 36, "thickness_A": 10.6, "surface_cell": {"a": 7.09, "b": 7.09, "gamma": 90.0}}}, "ground_state": {"method": "r²SCAN", "program": "our DFT code", "energy_above_hull_meV_per_atom": 12, "magnetic_order_without_4f_moments": "ferromagnetic"}, "notes_on_the_results": {"notes": ["Another cut of this face gives 1.69 J/m², as the mean of its two sides.", "Another cut of this face gives 1.61 J/m².", "The remaining notes are on the crystal's structure and ground state.", "DFT often gives a metal weak moments, outside its 4f shells, that the real one lacks, so this one's may not be real. In the real crystal, ordered 4f spins can induce such weak moments, and set their order."]}, "run_times": {"this_property": ["The learned potential PET-OMat, first guess at the structure, which DFT may not use (6 atoms): 6 s on 4 vCPUs (Intel Xeon).", "The learned potential PET-OMat, screening and relaxations of candidate slabs, 3 runs (at most 96 atoms): from 28 s (1 face) to 2.5 min (7 faces) on 16 vCPUs (AMD EPYC), summing to 3.5 min.", "Our DFT code, r²SCAN relaxation in a fixed cell, 7 runs (spin-polarised, cell with vacuum): from 79 s (18 atoms, 64 k-points, 4 steps) to 14 min (60 atoms, 20 k-points, 5 steps) on 16 vCPUs (Intel Xeon), summing to 34 min.", "Our DFT code, r²SCAN single point, 11 runs (spin-polarised): from 59 s (18 atoms, 121 k-points, cell with vacuum) to 17 min (60 atoms, 42 k-points, cell with vacuum) on 16 vCPUs (Intel Xeon), summing to 62 min.", "Our DFT code, r²SCAN single point, 2 runs (6 atoms, spin-polarised): 6.4 min (1,936 k-points) and 7.6 min (2,299 k-points) on 4 vCPUs (Intel Xeon).", "Together these used 28 vCPU-hours.", "These runs were for 7 cuts of its faces together."]}}